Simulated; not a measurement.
{"formula": "CaAgGe2O6", "space_group": "C2/c", "property": "band gap and magnetic moments under pressure", "method": {"name": "r²SCAN, from cells of slightly less and more volume with the shape and atoms relaxed, at 0 K", "program": "dft", "known_error": "In our tests of r²SCAN on nine mostly stiff crystals without moments, the gap's dE/d ln V was on average 1.0 eV from the measured one and its dE/dP 7 meV per GPa, though a soft crystal's error per GPa can be many times that, and those tests say nothing of a magnet's slopes."}, "notes": ["The remaining notes are on the crystal's structure and ground state.", "r²SCAN can choose the wrong magnetic order, or give one to a crystal that really has none."], "caution": "The crystal's structure or ground state is in some doubt; see the notes after the results.", "values": {"gap_slope_with_pressure_meV_per_GPa": null, "gap_slope_with_log_volume_eV": null, "least_direct_gap_slope_with_log_volume_eV": null, "log_moment_slope_with_log_volume": null, "hydrostatic_bulk_modulus_GPa": null}, "structure": {"cell": {"a": 10.498, "b": 9.696, "c": 5.679, "beta": 108.54}, "sites": [["Ag", "4e", 0, 0.2271, 0.25], ["Ca", "4e", 0, 0.6016, 0.25], ["Ge", "8f", 0.2013, 0.0835, 0.7215], ["O", "8f", 0.1249, 0.4154, 0.1628], ["O", "8f", 0.1257, 0.2413, 0.6181], ["O", "8f", 0.1372, 0.0279, 0.9611]], "relaxed_in": "r²SCAN", "starting_structure": "a calculated one from the Alexandria database"}, "ground_state": {"method": "r²SCAN", "program": "dft", "energy_above_hull_meV_per_atom": 67, "band_gap_eV": 0.76, "magnetic_order": "antiferromagnetic", "kind_of_order_is_decided_in_this_method": false}, "notes_on_the_results": {"notes": ["Under pressure the structure rearranges, with atoms moving by up to 0.12 Å, so the numbers that follow may be far off, and don't count as results. With 2% less and more volume (steps of 0.02 in ln V), and the shape and atoms relaxed, in the same magnetic order, the pressure changes by +1.18 and −1.14 GPa, which is a bulk modulus of 58.0 GPa. Each 1% of volume changes a by 0.48%, b by 0.26% and c by 0.51%, and the angles too. The r²SCAN gap changes by +8 meV when squeezed and by −16 meV when stretched, so dE/d ln V is −0.60 eV and dE/dP is 10.4 meV per GPa. The least direct gap changes by +20 meV when squeezed and by −20 meV when stretched, so its dE/d ln V is −1.01 eV and its dE/dP is 17.4 meV per GPa. The integral of the spin density's size, which is 0.11 μB per atom, changes by −0.77% when squeezed and by +0.60% when stretched, so d ln m/d ln V is 0.34.", "The remaining notes are on the crystal's structure and ground state.", "The magnetic order is undecided, since the lowest states are too close to rank with confidence.", "The gap depends on the order: in r²SCAN and on the same k-points, another state, with a net moment of 1.0 μB per formula unit, has a gap that is 0.15 eV narrower.", "Without a U, the gap in r²SCAN of a compound with moments on an open d shell can be several times too narrow."]}, "run_times": {"this_property": ["r²SCAN relaxation in a fixed cell, 11 runs (40 atoms, 84 k-points, spin-polarised): from 2.2 min to 4.0 min (both of those: 5 steps) on 16 vCPUs (AMD EPYC), summing to 33 min.", "r²SCAN single point with band energies, 3 runs (40 atoms, 84 k-points, spin-polarised): from 79 s (bands at 43 k-points) to 2.4 min (bands at 81 k-points) on 16 vCPUs (AMD EPYC), summing to 5.2 min.", "Together these used 10 vCPU-hours."]}}